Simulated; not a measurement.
{"formula": "CoSnF4", "space_group": "P-1", "property": "relaxed structure and formation energy", "method": {"name": "r²SCAN+U (U = 2.3 eV on Co)", "program": "dft", "known_error": "On oxides and halides with a U in our tests, it missed measured formation enthalpies by 0.03 eV per atom and volumes by 1% on average. Its competing phases and elements may have used one too. Put on one zero, their energies agreed within 0.13 meV per atom in nine of ten, but about one magnetic run in fifty ended in another state."}, "notes": ["A learned potential took the relaxation's first steps, and DFT finished it. No distortion of lower symmetry was looked for, except any that an order of spins or orbitals brings, so the crystal may be unstable against one.", "The values with spin–orbit coupling rest on a further run, with no atom moved and the spins started along c. All the others leave it out.", "The hull is built from a list of measured and predicted phases of these elements, in the same method. Most of those were relaxed by a learned potential and then loosely by DFT, which in a few left the potential's cell as it was.", "The energies of the metals with a U, and of O₂, F₂ and Cl₂, each have a shift that is fitted to measured formation enthalpies.", "In our tests on fluorides of Cr and Co, the method favoured the metal's higher valence by about 0.2 eV per metal atom, which bears on the energy above the hull.", "A label such as Co1 counts that element's sites, in the structure's order.", "The formation energy is relative to Co's fitted energy, grey Sn and F₂'s fitted energy.", "Our list of phases has no other structure of this formula, so none was compared.", "Its gap is called direct or indirect in the zone of the magnetic cell, which is twice as large as the crystal's primitive cell and folds its bands.", "In our tests on five chlorides and bromides, the gap in r²SCAN with a U was up to 1.5 eV too narrow. We have tested no fluoride, whose gap may be several eV too narrow.", "r²SCAN+U can choose the wrong magnetic order, or give one to a crystal that really has none."], "caution": "Some of these results are doubtful; see the notes after them.", "values": {"formation_energy_eV_per_atom": -2.368, "energy_above_hull_meV_per_atom": 24, "band_gap_eV": 3.59, "gap_is_direct": true, "least_direct_gap_eV": 3.59, "density_g_per_cm3": 5.08, "volume_Å3_per_atom": 13.81, "magnetic_order": "antiferromagnetic", "kind_of_order_is_decided_in_this_method": true, "net_moment_μB_per_formula_unit": 0.0, "formation_energy_with_spin_orbit_eV_per_atom": -2.362, "band_gap_with_spin_orbit_eV": 3.58, "dimensions_of_bonding": 3, "is_polar": false, "nearest_neighbours_Å": {"Co–F": 2.01, "Sn–F": 2.1}, "neighbours": {"Co1 and Co2": "6 F at 2.01 to 2.08 Å [CoF₆ octahedron, angles 78 to 102°]", "Sn": "6 F at 2.10 to 2.72 Å", "F1": "1 Co at 2.07 Å and 2 Sn at 2.22 and 2.39 Å", "F2": "1 Co at 2.08 Å and 2 Sn at 2.10 and 2.72 Å", "F3 and F4": "2 Co at 2.01 to 2.06 Å (129 to 134° apart) and 1 Sn at 2.47 to 2.49 Å"}, "shortest_distances_of_other_pairs_Å": {"Co–Sn": 3.49, "Sn–Sn": 3.68, "Co–Co": 3.72}, "lowest_mixture_of_other_formulas": [{"formula": "CoF2", "space_group": "P4_2/mnm", "share_of_atoms": 0.5, "formation_energy_eV_per_atom": -2.363, "structure_is_from": "the Materials Project"}, {"formula": "SnF2", "space_group": "Pbcn", "share_of_atoms": 0.5, "formation_energy_eV_per_atom": -2.42, "structure_is_from": "our own calculations"}], "energy_above_that_mixture_meV_per_atom": 24}, "structure": {"cell": {"a": 5.039, "b": 5.478, "c": 6.694, "alpha": 72.63, "beta": 70.98, "gamma": 90.05}, "sites": [["Co", "1a", 0, 0, 0], ["Co", "1e", 0.5, 0.5, 0], ["Sn", "2i", 0.2304, 0.7338, 0.5675], ["F", "2i", 0.0199, 0.976, 0.3088], ["F", "2i", 0.1814, 0.4549, 0.3034], ["F", "2i", 0.2385, 0.3499, 0.8739], ["F", "2i", 0.3431, 0.8256, 0.8752]], "relaxed_in": "r²SCAN+U (U = 2.3 eV on Co)", "before_relaxation": {"source": "a calculated one from the Alexandria database", "space_group": "P-1", "cell": {"a": 5.127, "b": 5.582, "c": 6.719, "alpha": 72.89, "beta": 70.87, "gamma": 89.87}, "sites": [["Co", "1a", 0, 0, 0], ["Co", "1e", 0.5, 0.5, 0], ["Sn", "2i", 0.2275, 0.7306, 0.5637], ["F", "2i", 0.0248, 0.9753, 0.3061], ["F", "2i", 0.1889, 0.4553, 0.3066], ["F", "2i", 0.2482, 0.3422, 0.87], ["F", "2i", 0.3395, 0.8203, 0.8745]]}}, "notes_on_the_results": {"notes": ["Through its 6 F, each Co shares edges with 2 Sn, and corners with 4 Co (Co–F–Co 129 to 134°) and 4 Sn. Through its 6 F, Sn shares edges with 2 Co and 2 Sn, and corners with 4 Co.", "The SnF₂ in the mixture lies 4 meV per atom below a measured form, which is in space group C2/c (COD 1523455).", "Occupations of the d shells' natural orbitals, out of 1 for each spin, with U = 2.3 eV on Co: Co1, majority 1.00 × 4, 0.99 and minority 1.00 × 2, 0.09, 0.08, 0.03; Co2, majority 1.00 × 4, 0.99 and minority 1.00 × 2, 0.09, 0.08, 0.03.", "The electrons with a U may settle in several states, and this is the lowest that a search found in this cell."]}, "run_times": {"relaxation_and_ground_state": ["The learned potential PET-OMat, first guess at the structure, which DFT may not use (12 atoms): 12 s on 4 vCPUs (AMD EPYC).", "r²SCAN+U single point, 14 runs: from 15 s (12 atoms, 72 k-points, light settings) to 35 s (12 atoms, 60 k-points, spin-polarised) on 4 vCPUs (AMD EPYC), summing to 5.5 min.", "r²SCAN+U single point, 14 runs (spin-polarised): from 9 s (24 atoms, 30 k-points, light settings) to 50 s (12 atoms, 280 k-points) on 16 vCPUs (AMD EPYC), summing to 4.8 min.", "r²SCAN+U search for the lowest filling of the orbitals, 2 runs (spin-polarised, light settings): 54 s (24 atoms, 9 k-points) and 1.9 min (12 atoms, 18 k-points) on 4 vCPUs (AMD EPYC).", "r²SCAN+U relaxation (12 atoms, 60 k-points, spin-polarised, 6 steps): 20 s on 16 vCPUs (AMD EPYC).", "r²SCAN+U single point with band energies, 3 runs (24 atoms, spin-polarised): from 12 s (24 k-points, bands at 12 k-points) to 47 s (140 k-points, bands at 133 k-points) on 16 vCPUs (AMD EPYC), summing to 1.7 min.", "r²SCAN+U+SOC single point with band energies (24 atoms, 24 k-points, bands at 12 k-points): 3.3 min on 16 vCPUs (AMD EPYC).", "Together these used 3.3 vCPU-hours."]}}